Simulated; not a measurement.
{"formula": "MgMnV(PO4)2F2", "space_group": "P-1", "property": "surface energy and work function", "of": {"face": "(0 1 0)", "terminations": ["O, with F at 0.52 Å beneath it as cut", "3 O, with P at 0.37 Å beneath it as cut"]}, "method": {"name": "r²SCAN on a slab", "program": "dft", "known_error": "In our r²SCAN tests on four faces of Fe and Ni, work functions were 0.25 to 1.0 eV too low, and Fe's mean surface energy matched measurement; other magnets' are untested."}, "notes": ["The slab was started in the crystal's magnetic order, and no other was tried at the face.", "The surface stress is rough: in our test on one face of a metal, it went from 0.8 to 1.9 N/m with the mesh and the thickness.", "The moments are sizes, for each element's outermost atoms, however deep those lie. Each is within a sphere whose radius is about 0.4 of its atom's shortest bond, so a change in that bond at the face changes the value by that alone.", "The cut breaks 5.7 Mg–O (2.03 to 2.05 Å), 2.9 Mn–F (2.18 Å), 2.9 P–O (1.53 Å) and 2.9 V–O (1.97 Å) bonds per nm², for the two new faces together.", "The slab's two sides differ, so its energy and stress are their means, and any pair of numbers is in the order of the terminations.", "In r²SCAN+U (U = 1.7 eV on Mn and 1 eV on V) the crystal has a gap of 0.45 eV. Here it's relaxed and cut without the U, which our slabs keep only for closed shells, or for magnets with a clear gap. The slab's d or f electrons may still have settled in other orbitals than the crystal's, which isn't checked directly.", "The slab's atoms weren't shaken in DFT, so any distortion that orders the orbitals at the face may have been missed. In our tests with a U on six faces whose ions have a choice of orbitals, shaking lowered two surface energies, by 12 and 23%.", "The slab is bare and stoichiometric. A learned potential (PET-OMat) chose its cut and starting positions, from which r²SCAN relaxed it, with its middle held. A reconstruction may have been missed, and no other thickness was tried.", "The remaining notes are on the crystal's structure and ground state.", "Without a U, r²SCAN can turn an insulating oxide or halide with moments into a metal.", "r²SCAN can give a metal moments that are too large, or that the real one lacks, and can choose the wrong order."], "caution": "Some of these results are doubtful; see the notes after them.", "values": {"mean_surface_energy_J_per_m2": 1.01, "work_function_eV": [5.18, 5.48], "mean_tensile_surface_stress_averaged_over_directions_N_per_m": 0.3, "outer_atoms_move_out_from_slab_middle_A": [{"O": 0.21}, {"O": {"least": -0.29, "greatest": -0.16}}], "moment_within_spheres_of_topmost_atoms_μB": [{"V": 0.72, "Mn": 3.8}, {"V": 1.17, "Mn": 3.92}], "their_moment_within_spheres_in_the_crystal_μB": [{"V": 1.32, "Mn": 3.59}, {"V": 1.32, "Mn": 3.59}]}, "structure": {"cell": {"a": 5.114, "b": 5.394, "c": 7.205, "alpha": 70.27, "beta": 71.11, "gamma": 90.31}, "sites": [["Mg", "1a", 0, 0, 0], ["Mn", "1c", 0, 0.5, 0], ["V", "1f", 0.5, 0, 0.5], ["P", "2i", 0.3901, 0.6138, 0.2505], ["O", "2i", 0.1875, 0.6837, 0.126], ["O", "2i", 0.306, 0.3023, 0.9109], ["O", "2i", 0.3411, 0.3176, 0.3714], ["O", "2i", 0.3439, 0.7868, 0.385], ["F", "2i", 0.1546, 0.8904, 0.7527]], "relaxed_in": "r²SCAN", "starting_structure": "a calculated one from the Materials Project", "slab": {"atoms": 90, "thickness_A": 15.1, "surface_cell": {"a": 5.11, "b": 13.64, "gamma": 88.1}}}, "ground_state": {"method": "r²SCAN", "program": "dft", "energy_above_hull_meV_per_atom": 44, "magnetic_order": "antiferromagnetic", "kind_of_order_is_decided_in_this_method": false}, "notes_on_the_results": {"notes": ["Relaxing moves P atoms by up to 1.3 Å, so the values are of a face that has rearranged, and may no longer end as it was cut.", "The remaining notes are on the crystal's structure and ground state.", "Learned potentials relaxed some other structures of this formula and put them higher, and DFT didn't calculate them, so one may still be lower.", "The magnetic order is undecided, since the lowest states are too close to rank with confidence.", "The ground state's Fermi level lies about 0.4 eV above a gap of about 1.0 eV, with 4 electrons between them for every 30 atoms, and about 0.4 eV below a gap of about 0.5 eV, with 2 holes between them for every 30 atoms."]}, "run_times": {"this_property": ["The learned potential PET-OMat, first guess at the structure, which DFT may not use (30 atoms): 10 s on 4 vCPUs (AMD EPYC).", "The learned potential PET-OMat, screening and relaxations of candidate slabs, 4 runs: from 2.2 min (at most 96 atoms, 1 face) to 11 min (at most 190 atoms, 8 faces) on 16 vCPUs, summing to 28 min.", "r²SCAN relaxation in a fixed cell, 6 runs (spin-polarised, cell with vacuum): from 4.0 min (60 atoms, 32 k-points, 11 steps) to 12 min (90 atoms, 24 k-points, 11 steps) on 16 vCPUs, summing to 41 min.", "r²SCAN single point, 9 runs (spin-polarised): from 3.4 min (30 atoms, 660 k-points) to 14 min (60 atoms, 66 k-points, cell with vacuum) on 16 vCPUs, summing to 66 min.", "Together these used 36 vCPU-hours.", "These runs were for 6 cuts of its faces together."]}}